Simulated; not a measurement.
{"formula": "Mg2Co2Sn", "space_group": "P4/mbm", "property": "Bader charges", "method": {"name": "r²SCAN, with Bader's analysis of the density", "program": "our DFT code", "known_error": "In our tests on over 100 crystals, our DFT code's and VASP's mean charges of an element differed by 0.01 e in the median, and by about 0.3 e at most, in perchlorates, where our DFT code's match a calculation with all the electrons."}, "notes": ["A Bader charge is not an oxidation state: in a salt it's usually smaller, and in an alloy it also counts how the atoms share the space.", "Our own script averages the atoms' charges, and gives any maximum of the density on a bond between two like atoms of a non-metal or metalloid to those atoms.", "Electrons between the atoms, as in an electride, count as an atom's unless the density has a maximum there.", "The values leave out spin–orbit coupling.", "The remaining notes are on the crystal's structure and ground state.", "r²SCAN puts the magnetic metals Cr, Fe and Co too low in energy beside many of their compounds, so one that has been made can seem unstable, most of all where that element is among its competing phases.", "r²SCAN can give a metal moments that are too large, or that the real one lacks, and can choose the wrong order."], "values": {"mean_charges_e": {"Mg": 1.55, "Co": -1.18, "Sn": -0.75}, "mean_basin_volumes_Å3": {"Mg": 6.4, "Co": 22.0, "Sn": 28.2}}, "structure": {"cell": {"a": 6.354, "c": 4.215}, "sites": [["Mg", "4g", 0.1657, 0.6657, 0], ["Co", "4h", 0.3776, 0.8776, 0.5], ["Sn", "2b", 0, 0, 0.5]], "relaxed_in": "r²SCAN", "starting_structure": "a calculated one from the Alexandria database"}, "ground_state": {"method": "r²SCAN", "program": "our DFT code", "energy_above_hull_meV_per_atom": 228, "magnetic_order": "antiferromagnetic"}, "run_times": {"this_property": ["Our DFT code, r²SCAN single point with Bader charges (20 atoms, 256 k-points, spin-polarised): 46 s on 16 vCPUs (AMD EPYC)."]}}